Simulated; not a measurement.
{"formula": "TiTe2", "space_group": "P-3m1", "property": "relaxed structure and ground state", "method": {"name": "r²SCAN0", "program": "dft", "in_general": "The crystal is relaxed with density functional theory in a plane-wave PAW code, using r²SCAN0, a hybrid of r²SCAN with a quarter of exact exchange, with spin. DFT starts from a learned potential's guess (PET-MAD or PET-OMat) where that lies near the starting structure, and from the starting structure too where the guess goes far. A few collinear magnetic orders are tried wherever a moment survives, and the relaxation keeps the starting symmetry unless such an order lowers it. All this is at 0 K, for perfectly ordered crystals, without zero-point energy, spin–orbit coupling, a Hubbard U or long-range dispersion forces. Here r²SCAN relaxes each crystal first and searches its magnetic orders. r²SCAN0 then relaxes it again on a coarser k-mesh, and its energy is corrected to the usual mesh by the change that r²SCAN shows between the two. In HSE06, where we tested it, that leaves an error of about 2 meV per atom in an insulator, and up to 20 in a metal. Where both functionals give a crystal no moments and a gap of over 0.15 eV, and r²SCAN shows that the coarser mesh displaces its structure, that is corrected in the same way."}, "notes": ["r²SCAN0 began from r²SCAN's result, and ran on a coarser k-mesh. Its energy is corrected to the usual mesh by the change that r²SCAN shows between the two, which in a metal leaves it uncertain by 5 to 20 meV per atom."], "caution": "Some of these results are doubtful; see the notes after them.", "structure": {"cell": {"a": 3.802, "c": 6.947}, "sites": [["Ti", "1a", 0, 0, 0], ["Te", "2d", "1/3", "2/3", 0.2406]], "relaxed_in": "r²SCAN0", "starting_structure": "a measured one from the Crystallography Open Database", "before_relaxation": {"space_group": "P-3m1", "cell": {"a": 3.777, "c": 6.498}, "sites": [["Ti", "1a", 0, 0, 0], ["Te", "2d", "1/3", "2/3", 0.2628]]}}, "values": {"volume_Å3_per_atom": 28.99, "density_g_per_cm3": 5.79, "formation_energy_eV_per_atom": -0.885, "band_gap_eV": 0.0, "magnetic_order": "none"}, "measured": ["Measured at an unlisted temperature: a = 3.777 Å and c = 6.498 Å (Arnaud and Chevreton, Journal of Solid State Chemistry, 1981; COD 1008063). The relaxed volume is 8.3% larger. In the measured cell, the relaxed fractional coordinates put every atom within 0.15 Å of its measured place."], "notes_on_the_results": {"notes": ["Relaxed TiTe₂: space group P-3m1, 3 atoms in the primitive cell, 28.99 Å³ per atom, 5.79 g/cm³", "Neighbours: Ti has 6 Te at 2.76 Å [TiTe₆ octahedron]. Te has 3 Ti at 2.76 Å. The shortest Ti–Ti distance is 3.80 Å.", "The strongest bonds, judged by their lengths, form layers, and the shortest contact between those is Te–Te at 4.22 Å.", "Formation energy: −0.885 eV per atom, from ω-Ti (space group P6/mmm, ferrimagnetic in the lowest state that our search found in r²SCAN0, unlike the real metal; r²SCAN0 puts this form 99 meV per atom lower than hcp Ti) and trigonal Te (space group P3_121).", "Magnetism: no moments. r²SCAN gives no moments. A start with parallel high spins in r²SCAN0 ends with a net moment of 0.06 μB per formula unit, on 320 k-points. So faint a moment can come from the mesh, and it was tested on two finer ones. On 450 points it shrinks to 0.02 μB, which is too small for us to count, and lowers the energy by 0.18 meV per atom. Held at its first size there, it raises the energy by 1.52 meV per atom. On 726 points it dies away. Held at its first size there, it raises the energy by 1.88 meV per atom. So the state without moments is given. The DFT code warns that on 450 and on 726 points the held run is probably on a saddle, so a held moment may lie lower there than is given. The DFT code warns that on 450 points the run without spin is probably on a saddle, so the state without moments may lie lower there than is given.", "r²SCAN had relaxed the crystal to 28.83 Å³ per atom.", "Band gap (r²SCAN0): none, so it is a metal."], "on_the_method": {"caveats": ["The DFT code warns that on 450 and on 726 points the held run is probably on a saddle, so a held moment may lie lower there than is given. The DFT code warns that on 450 points the run without spin is probably on a saddle, so the state without moments may lie lower there than is given."]}}, "run_times": {"this_calculation": ["r²SCAN single point, 10 runs (3 atoms): from 3 s (405 k-points, light settings) to 21 s (3,000 k-points, spin-polarised) on 4 vCPUs (AMD EPYC), summing to 81 s.", "r²SCAN relaxation, 2 runs (3 atoms, 576 k-points, spin-polarised): 15 s (7 steps) and 19 s (9 steps) on 4 vCPUs (AMD EPYC).", "r²SCAN relaxation (3 atoms, 3,000 k-points, 4 steps): 10 s on 16 vCPUs (AMD EPYC).", "r²SCAN0 single point, 12 runs (3 atoms): from 47 s (320 k-points) to 9.3 min (726 k-points, spin-polarised) on 16 vCPUs, summing to 39 min.", "PBEsol+U single point, 4 runs (3 atoms, 36 k-points, spin-polarised): 3 to 9 s each on 4 vCPUs, summing to 19 s.", "PBEsol+U single point, 2 runs (3 atoms, 36 k-points, spin-polarised): 14 to 24 s each on 16 vCPUs (Intel Xeon).", "PBEsol+U search for the lowest filling of the orbitals, 2 runs (3 atoms, 36 k-points, spin-polarised, light settings): 10 to 31 s each on 4 vCPUs.", "PBEsol+U single point, 3 runs (3 atoms, 36 k-points, spin-polarised): 4 to 5 s each on 4 vCPUs (AMD EPYC), summing to 13 s.", "PBEsol+U single point, 3 runs (3 atoms, 36 k-points, spin-polarised): 6 to 14 s each on 16 vCPUs (Intel Xeon), summing to 33 s.", "r²SCAN0 relaxation, 2 runs (3 atoms, 320 k-points, 6 steps): 2.4 min and 12 min (spin-polarised) on 16 vCPUs.", "Together these used 15 vCPU-hours."]}}